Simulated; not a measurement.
{"formula": "BaSr2S3", "space_group": "Immm", "property": "relaxed structure and formation energy", "method": {"name": "r²SCAN+rVV10", "program": "dft"}, "notes": ["A learned potential took the relaxation's first steps, and DFT finished it. No distortion of lower symmetry was looked for, except any that an order of spins or orbitals brings, so the crystal may be unstable against one.", "The hull is built from a list of measured and predicted phases of these elements, in the same method. Most of those were relaxed by a learned potential and then loosely by DFT, which in a few left the potential's cell as it was.", "A label such as S1 counts that element's sites, in the structure's order.", "The formation energy is relative to bcc Ba, fcc Sr (ferromagnetic in r²SCAN+rVV10, unlike the real metal; the moments lower that metal by about 8 meV per Sr atom) and orthorhombic S₈.", "The gap in r²SCAN+rVV10 is typically 20 to 30% too narrow, by our tests."], "structure": {"cell": {"a": 4.332, "b": 6.165, "c": 13.056}, "sites": [["Ba", "2a", 0, 0, 0], ["Sr", "4i", 0, 0, 0.3335], ["S", "2d", 0.5, 0, 0.5], ["S", "4j", 0.5, 0, 0.1751]], "relaxed_in": "r²SCAN+rVV10", "before_relaxation": {"source": "a calculated one from the Alexandria database", "space_group": "Immm", "cell": {"a": 4.375, "b": 6.224, "c": 13.155}, "sites": [["Ba", "2a", 0, 0, 0], ["Sr", "4i", 0, 0, 0.3332], ["S", "2d", 0.5, 0, 0.5], ["S", "4j", 0.5, 0, 0.1754]]}}, "values": {"formation_energy_eV_per_atom": -2.457, "energy_above_hull_meV_per_atom": 19, "cohesive_energy_eV_per_atom": 5.01, "band_gap_eV": 2.68, "gap_is_direct": false, "least_direct_gap_eV": 2.84, "density_g_per_cm3": 3.89, "volume_Å3_per_atom": 29.06, "magnetic_order": "none", "dimensions_of_bonding": 3, "is_polar": false, "nearest_neighbours_Å": {"Sr–S": 2.99, "Ba–S": 3.08}, "neighbours": {"Ba": "6 S (2 at 3.08 and 4 at 3.15 Å) [BaS₆ octahedron, angles 87 to 93°]", "Sr": "6 S (2 at 2.99, 2 at 3.07 and 2 at 3.08 Å) [SrS₆ octahedron]", "S1": "4 Sr at 3.07 Å and 2 Ba at 3.08 Å", "S2": "4 Sr (2 at 2.99 and 2 at 3.08 Å) and 2 Ba at 3.15 Å"}, "lowest_mixture_of_other_formulas": [{"formula": "SrS", "space_group": "Fm-3m", "share_of_atoms": 0.667, "formation_energy_eV_per_atom": -2.489, "structure_is_from": "the Materials Project"}, {"formula": "BaS", "space_group": "Fm-3m", "share_of_atoms": 0.333, "formation_energy_eV_per_atom": -2.448, "structure_is_from": "the Materials Project"}], "energy_above_that_mixture_meV_per_atom": 19}, "notes_on_the_results": {"notes": ["Through its 6 S, Ba shares edges with 2 Ba and 10 Sr, and corners with 2 Ba (Ba–S–Ba 180°) and 4 Sr. Through its 6 S, Sr shares edges with 5 Ba and 7 Sr, and corners with 2 Ba and 4 Sr (Sr–S–Sr 176 to 180°).", "Another structure of this formula, one from OQMD in space group P-3m1, lies 7 meV per atom below the crystal. That structure has a formation energy of −2.464 eV per atom and 29.0 Å³ per atom, and is listed with 6 atoms in its primitive cell. On its own mesh of k-points, that structure's gap is 2.7 eV in r²SCAN+rVV10.", "No moments survive from a start with parallel spins.", "The band gap is indirect, from Γ to the zone-boundary point k = (0, 0, 1). The least direct gap lies at the zone-boundary point k = (0.5, 0, 0.5). Here k is in the reciprocal axes of the conventional cell."], "on_the_method": {"known_error": "On compounds with a large volume per atom in our tests, it missed measured formation enthalpies by 0.06 eV per atom and volumes by 1.7% on average. Its competing phases and elements may have used any of our builds. Put on one zero, their energies agreed within 0.13 meV per atom in nine of ten, but about one magnetic run in fifty ended in another state."}}, "run_times": {"relaxation_and_ground_state": ["The learned potential PET-MAD, first guess at the structure, which DFT may not use (6 atoms): 12 s on 4 vCPUs (AMD EPYC).", "r²SCAN+rVV10 single point, 2 runs (6 atoms): 8 s (240 k-points) and 9 s (48 k-points, spin-polarised) on 4 vCPUs (Intel Xeon).", "r²SCAN+rVV10 relaxation (6 atoms, 48 k-points, 4 steps): 10 s on 4 vCPUs (Intel Xeon).", "r²SCAN+rVV10 single point with band energies, 2 runs (6 atoms, 48 k-points): 9 s (bands at 78 k-points) and 13 s (bands at 33 k-points) on 4 vCPUs (Intel Xeon).", "Together these used 4.1 vCPU-minutes."]}}